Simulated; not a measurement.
{"formula": "BiAlOsO6", "space_group": "P312", "property": "orbital make-up of the electronic states", "method": {"name": "r²SCAN, with Löwdin's projections of the states", "program": "our DFT code", "known_error": "In our tests on 61 crystals, our DFT code and VASP agreed within 0.05 eV on a centre and 1 point on a share nine times in ten, but another choice of orbitals often changes a share by 10 to 60% of itself, and typically moves a centre by 0.1 eV, or by 0.3 for an early metal's d and 0.7 for a metal's p."}, "notes": ["Our DFT code projects the states on free atoms' orbitals, made orthogonal by Löwdin's method, and our own script averages over energy, so counts and shares are approximate.", "A shell's centre is the mean energy of the middle 80% of its filled states, over all its element's atoms, and its marks are the means around their 10% and 90% points. Its count includes its share of the bonds, so a formally empty shell has one too.", "What a shell has below the lowest energy that is counted, as in the 2s bands of N, O and F, is left out, so its count can be short.", "Energies are from the Fermi level, and states are counted down to −12 eV, or −17 for Bi 6s. A shell may have gaps between its marks, so its centre is a mean and needn't be a level. Weight in a distant band can pull a mark far out, and the centre too.", "Densities of states are of both spins, and are converged to about 5%, except beside narrow peaks and in dips. Those at the Fermi level are averaged over about 0.1 eV, so beside a steep edge they take in its tail.", "The rest of the states lies in shells that aren't named, such as most elements' outer s, or in no orbital, as between the atoms. Most metals' empty p shells aren't projected on, so their neighbours' counts and shares take in part of that weight.", "These states are calculated without spin–orbit coupling, which would split Bi 6p and Os 5d.", "The remaining notes are on the crystal's structure and ground state.", "Without a U, r²SCAN can turn an insulating oxide or halide with moments into a metal.", "The magnetic orders were compared without spin–orbit coupling, which is strong on Os, and can change which is lowest.", "r²SCAN can give a metal moments that are too large, or that the real one lacks, and can choose the wrong order."], "caution": "The crystal's structure or ground state is in some doubt; see the notes after the results.", "values": {"filled_shells": {"Bi 6s": {"electrons_per_atom": 1.8, "centre_eV": -9.21, "lower_mark_eV": -10.9, "upper_mark_eV": -1.8}, "Bi 6p": {"electrons_per_atom": 1.2, "centre_eV": -5.15, "lower_mark_eV": -7.5, "upper_mark_eV": -2.1}, "Al 3p": {"electrons_per_atom": 0.6, "centre_eV": -5.46, "lower_mark_eV": -7.5, "upper_mark_eV": -2.6}, "Os 5d": {"electrons_per_atom": 5.1, "centre_eV": -5.3, "lower_mark_eV": -7.6, "upper_mark_eV": -0.5}, "O 2p": {"electrons_per_atom": 4.9, "centre_eV": -4.22, "lower_mark_eV": -7.2, "upper_mark_eV": -2.0}}, "states_at_the_fermi_level_per_eV_per_atom": 0.2, "mean_states_per_eV_per_atom_in_ranges_from_the_fermi_level": {"−1.5 to 0 eV": 0.19, "−0.3 to 0 eV": 0.21, "0 to 0.3 eV": 0.36, "0 to 1.5 eV": 0.3}, "shares_at_the_fermi_level_percent": {"O 2p": 47, "Os 5d": 44, "Bi 6p": 3, "Bi 6s": 2, "Al 3p": 1, "the rest": 2}, "states_at_the_fermi_level_per_eV_per_atom_of_its_element": {"Bi 6s": 0.038, "Bi 6p": 0.058, "Al 3p": 0.011, "Os 5d": 0.78, "O 2p": 0.14}}, "structure": {"cell": {"a": 5.059, "c": 4.92}, "sites": [["Bi", "1a", 0, 0, 0], ["Al", "1d", "1/3", "2/3", 0.5], ["Os", "1f", "2/3", "1/3", 0.5], ["O", "6l", 0.0031, 0.3753, 0.2872]], "relaxed_in": "r²SCAN", "starting_structure": "a calculated one from the Alexandria database"}, "ground_state": {"method": "r²SCAN", "program": "our DFT code", "energy_above_hull_meV_per_atom": 32, "magnetic_order": "antiferromagnetic", "kind_of_order_is_decided_in_this_method": false}, "notes_on_the_results": {"notes": ["Within 1.5 eV of the Fermi level the density of states, per eV and atom and averaged over about 0.1 eV, is highest (0.69) at +1.05 eV. It stays above half of that from +0.78 to +1.23 eV. Within 1.5 eV of the Fermi level it is lowest (0.006) at +0.50 eV.", "The remaining notes are on the crystal's structure and ground state.", "The magnetic order is undecided, since the states that were compared may fill their orbitals differently.", "In its magnetic order, a distortion strains the crystal by up to 0.8% and shifts atoms by up to 0.06 Å, which is averaged out in the structure that is given."]}, "run_times": {"this_property": ["Our DFT code, r²SCAN single point with density of states (18 atoms, 288 k-points, 1,500-point k-mesh for the density of states, spin-polarised): 3.4 min on 16 vCPUs (Intel Xeon)."]}}